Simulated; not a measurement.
{"formula": "Mg5Pt6Ag", "space_group": "Immm", "property": "optical response and colour of a metal", "method": {"name": "r²SCAN", "program": "dft", "known_error": "In our tests on 21 metals, its reflectance near 633 nm missed the measured one by 4 percentage points in the median, but by 19 to 28 in copper, TiN and AuAl₂, and in an earlier test by 38 in VN."}, "notes": ["The spectrum is that of independent particles, without local fields or spin–orbit coupling. The free electrons' damping isn't calculated, but taken as 0.1 eV. The transitions between bands are smeared by 0.1 eV, and their lifetimes, which would smooth peaks and dips, are left out.", "A reflectance is a flat surface's at normal incidence, and the colour is that of its mirror reflection in daylight. They and ε are means over polarisations. The film is free-standing and has that mean ε, and the sunlight is AM1.5G. The sphere is far smaller than the wavelength, and a value for a range is a mean over photon energy.", "The lowest plasmon is taken as the first energy at which ε₁ rises through zero with an ε₂ under 2, or under 5 if that zero is sharp."], "structure": {"cell": {"a": 4.139, "b": 7.278, "c": 12.402}, "sites": [["Mg", "2a", 0, 0, 0], ["Mg", "4i", 0, 0, 0.3419], ["Mg", "4j", 0.5, 0, 0.1706], ["Pt", "4h", 0, 0.2647, 0.5], ["Pt", "8l", 0, 0.2424, 0.1686], ["Ag", "2d", 0.5, 0, 0.5]], "relaxed_in": "r²SCAN", "starting_structure": "a calculated one from the Alexandria database"}, "values": {"unscreened_plasma_energy_of_free_electrons_eV": 6.53, "least_unscreened_plasma_energy_over_polarisations_eV": 6.34, "polarisation_of_plasmon_and_onset": "none, as they are those of the mean ε", "lowest_plasmon_eV": null, "interband_onset_eV": null, "reflectance_percent": {"450 nm": 55, "550 nm": 60, "633 nm": 60, "650 nm": 60}, "permittivity_at_633_nm": {"ε1": -6.7, "ε2": 18}, "interband_ε2": {"0.5 eV": 38, "0.75 eV": 20, "1 eV": 14, "1.25 eV": 13, "1.5 eV": 16, "2 eV": 17, "3 eV": 11, "5 eV": 5.3}, "plasmonic_quality_−ε1/ε2_at_633_nm": 0.38, "colour_CIELAB": {"L*": 82, "a*": -1, "b*": 4, "C*": 4}, "sunlight_absorbed_by_an_opaque_piece_percent": 33, "daylight_through_a_10_nm_film_percent": 27, "width_of_hyperbolic_range_eV": 0.0, "absorption_of_a_small_sphere_in_water_um2_per_um3": {"400 to 700 nm": 20, "700 to 1350 nm": 5.8}, "mean_interband_ε2_from_800_to_2500_nm": 17}, "ground_state": {"method": "r²SCAN", "program": "dft", "energy_above_hull_meV_per_atom": 15, "magnetic_order": "none"}, "notes_on_the_results": {"notes": ["The free electrons' plasma energy is 6.53 eV (6.3 along a, 6.9 along b and 6.4 along c). The mean ε₁ first rises through zero at 7.75 eV, but with an ε₂ of 2.8 that is too damped to count as a plasmon. With such a loss a zero counts only if its width is under a fifth of its energy, and this one's width is more than that energy. The mean ε has no plasmon up to 24 eV.", "Up to 8 eV, the mean ε₂ of the transitions between bands has a local peak of 18 at 1.8 eV. It is already over 1 at 0.3 eV, the lowest energy that is looked at, so no onset is given.", "At 633 nm, depending on the polarisation, it reflects 59% along a, 63% along b and 59% along c, a contrast of 3 points by the unrounded values.", "The absorption of a small sphere of it in water has no strong, clear peak between 0.5 and 5 eV, but rises to 85 μm² per μm³ by 5 eV. The sphere's plasmon needs ε₁ near −3.5 and a small ε₂.", "From 7.21 eV to 8 eV, the highest that is looked at, ε₁ is negative for one polarisation and positive for another. But to count as hyperbolic it has to be larger in size than ε₂ in both, and no such range is 0.05 eV wide. Within that stretch it comes nearest at 7.66 eV, where ε is −0.21 + 2.8i along a, 0.22 + 3.0i along b and −0.19 + 2.9i along c."]}, "run_times": {"this_property": ["r²SCAN single point with independent-particle optics (12 atoms, 324 k-points, 162-point k-mesh for the optics, 178 bands, k·p interpolation between the k-points): 2.6 min on 4 vCPUs (AMD EPYC)."]}}